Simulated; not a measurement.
{"material": "amorphous SiO₂/largely crystalline HfO₂ with an oxide layer of Sn", "family": "dipole layers between amorphous silica and largely crystalline hafnia", "design": {"dopant": "Sn", "codopant": null, "share": 50}, "added_cations_1e14_per_cm2": {"Sn": 7.26}, "method": "Learned potentials made this structure. NEP89 quenched the two films, and PET-MAD relaxed them, and then, with every mass set to 25 u, melted the middle of the stack at 5000 K, held it at 3200 K for 4.5 ps, cooled it to 1400 K in 9 ps and then to 100 K, and relaxed it. r²SCAN at 500 eV (PAW, Γ point, dipole correction) then relaxed it for up to 12 steps, towards 0.12 eV/Å. Atoms tagged 0 stayed where the potentials put them, and those tagged 2 moved as one body. The undoped stacks' and crystalline oxides' values were calculated beforehand in the DFT code, with the same PAW files. A threshold shift is the vacuum step of a blank, which is the same stack with a layer of HfO₂, less this stack's.", "check_against_measurements": "This method missed its check: for six elements, differences between mean shifts were 0.32 V off, where 0.25 was allowed and predicting no change gives 0.44. That supports a large change's direction, and not its size. The other quantities are unchecked. No measured shift was compared for Sn.", "limits": "There is no silicon channel, gate metal or fixed charge, and the layer was put at the interface by hand. The potentials have no explicit long-range electrostatics. PET-MAD's energies favour large dipoles more than r²SCAN's do, so it probably exaggerates differences between layers. The slab's free faces can set its gap. The melt's height is fixed by an assumed volume for each oxide, which the added thickness mostly repeats.", "note": "This is one small glass. Its step scatters from glass to glass by 0.6 to 1.2 V, depending on the layer, so only the mean of many is a prediction. A state's shares are as the DFT code divides it among the atoms, and another division would give other shares.", "zero_of_the_shifts": "The blank only adds HfO₂ to HfO₂, which should shift nothing, yet its vacuum step lies 0.26 ± 0.05 V from that of the stack with no layer, for an unknown cause. So the zero of these shifts is unsure by about that much, and those from the blank were mostly more negative than the measured ones. This layer's mean shift is negative from the blank and positive from the stack with no layer, so the calculation doesn't show which way it moves a threshold.", "threshold_shift_of_all_cells_V": {"mean": -0.005, "standard_error": 0.066, "cells": 121, "mean_from_the_stack_with_no_layer": 0.246}, "r2SCAN": {"vacuum_step_hafnia_less_silica_eV": -1.306, "slab_gap_eV": 2.689, "highest_filled_state_shares": {"Si": 0.0, "O": 0.96, "Hf": 0.02, "Sn": 0.02}, "lowest_empty_state_shares": {"Si": 0.02, "O": 0.61, "Hf": 0.03, "Sn": 0.34}, "threshold_shift_V": -0.067, "largest_force_left_eV_per_angstrom": 0.134, "dopants": {"Sn": {"effective_coordination_number": 4.73, "oxygen_bond_angstrom": 2.011, "share_of_its_oxygens_on_Si": 0.19, "share_of_its_oxygens_on_Hf": 0.62}}, "Si_O_Si_bridges": 45, "oxygens_on_one_Si": 6, "O_O_bonds": 0}, "structure_from_the_learned_potentials": {"cell_angstrom": [10.5, 10.5, 29.0], "elements": "Si Si Si O Si O Si O O O O Si Si Si Si O O Si O Si Si O O Si O Si O O Si O O Si O Si O Si Si O Si Si Si O O O O O O O O Si O O O O Si O O O O O O O O O O O O O O O O O O Hf Hf O O O O O O O O O Hf O O O O O O O O Hf O O O Hf O Hf O O Hf O Hf Hf Hf O O O Hf O O Hf Hf O O Hf O O Hf Hf O O O Hf Hf O O Hf Hf O Hf O O O O Hf Hf O O Hf O O Sn O O O Sn O O Sn O Sn Sn O Sn Sn O O O O O O Sn O O O", "tags": "101111000111011101011101101001101000010001110000010101001001000001010111211112112111222122212111221211221122222222112222112121111211212112121221111111111111111111111111", "positions_angstrom": [[2.768, 7.003, 11.294], [4.583, 10.281, 6.056], [5.496, 6.15, 11.029], [2.532, 2.203, 15.378], [9.483, 10.128, 10.802], [8.219, 3.864, 10.038], [7.96, 3.932, 8.442], [3.571, 0.845, 5.298], [2.392, 4.998, 7.56], [4.632, 2.165, 11.459], [5.926, 6.853, 9.633], [7.538, 5.405, 13.285], [2.43, 1.911, 5.815], [4.108, 0.639, 11.26], [4.312, 3.269, 10.317], [3.259, 0.618, 9.852], [4.439, 0.126, 7.659], [1.587, 4.219, 11.611], [9.932, 1.533, 7.315], [9.21, 4.805, 10.912], [6.708, 10.243, 12.43], [4.318, 6.98, 11.786], [4.771, 2.489, 8.837], [1.61, 9.827, 12.421], [5.124, 4.618, 10.605], [3.667, 1.329, 8.461], [3.028, 6.658, 9.707], [2.744, 3.464, 5.387], [8.448, 7.494, 6.613], [0.373, 1.213, 16.314], [6.271, 8.489, 16.201], [3.612, 7.319, 6.343], [1.965, 5.763, 11.962], [7.721, 10.218, 5.875], [0.664, 5.128, 5.694], [2.115, 6.365, 8.392], [6.062, 6.389, 8.082], [6.558, 1.142, 13.214], [2.249, 4.91, 5.936], [8.604, 1.15, 8.168], [9.87, 1.815, 5.711], [2.711, 3.604, 10.569], [9.879, 8.687, 10.194], [8.979, 6.286, 10.265], [9.361, 3.34, 5.373], [0.924, 1.578, 5.246], [7.606, 2.42, 7.983], [9.434, 7.773, 7.891], [8.337, 8.736, 5.573], [9.846, 7.317, 9.368], [4.711, 6.505, 7.222], [2.997, 0.193, 12.324], [7.852, 10.403, 7.487], [8.136, 10.001, 11.716], [9.651, 4.77, 6.117], [9.295, 4.494, 7.69], [0.675, 6.464, 9.081], [6.132, 10.405, 5.53], [3.072, 6.178, 5.287], [8.835, 4.799, 12.492], [4.128, 8.732, 5.757], [7.008, 7.414, 7.307], [8.808, 6.131, 5.783], [6.715, 4.896, 8.071], [2.352, 7.602, 7.353], [0.333, 0.004, 11.634], [8.712, 0.802, 5.131], [2.005, 8.372, 11.716], [2.51, 1.845, 7.442], [9.105, 0.727, 9.655], [6.668, 6.132, 12.132], [0.198, 4.211, 10.778], [8.738, 1.619, 23.795], [3.126, 6.937, 19.704], [8.636, 10.367, 19.749], [4.586, 8.588, 20.148], [2.828, 4.779, 15.362], [8.708, 3.37, 21.841], [8.506, 2.172, 15.64], [4.864, 5.107, 16.766], [1.054, 8.605, 23.869], [4.987, 10.404, 18.282], [4.344, 7.291, 18.037], [2.045, 8.647, 19.513], [4.862, 5.107, 22.325], [8.742, 8.611, 23.805], [8.705, 10.358, 21.849], [1.303, 9.848, 13.99], [5.982, 3.36, 22.029], [3.492, 1.611, 23.807], [8.711, 6.869, 21.839], [3.762, 7.401, 14.73], [0.738, 6.863, 22.04], [3.179, 3.349, 19.789], [7.585, 0.241, 17.779], [7.39, 5.082, 20.067], [3.494, 8.602, 23.795], [7.452, 6.86, 23.421], [2.066, 1.649, 20.054], [10.118, 5.115, 22.326], [1.948, 6.511, 17.819], [7.37, 1.546, 19.96], [7.447, 3.365, 23.421], [3.459, 6.84, 21.847], [8.503, 6.828, 19.728], [3.366, 10.446, 19.634], [10.118, 8.61, 22.338], [3.453, 10.364, 21.85], [3.454, 3.351, 21.841], [3.492, 5.098, 23.801], [10.119, 1.612, 22.333], [1.051, 1.613, 23.863], [1.049, 5.113, 23.859], [7.45, 10.362, 23.429], [5.925, 8.582, 18.357], [9.828, 8.541, 20.155], [0.73, 3.362, 22.043], [2.203, 10.358, 23.438], [6.303, 8.608, 23.853], [0.732, 10.36, 22.055], [5.972, 5.041, 18.554], [0.561, 4.948, 18.314], [6.297, 5.111, 23.85], [10.179, 10.358, 18.36], [8.739, 5.119, 23.792], [8.522, 3.331, 19.769], [2.049, 0.044, 15.74], [6.998, 6.752, 18.225], [6.696, 4.207, 13.973], [2.202, 6.854, 23.432], [0.484, 8.4, 18.09], [2.407, 0.464, 17.877], [4.862, 1.612, 22.331], [7.352, 8.732, 19.744], [6.3, 1.618, 23.854], [9.894, 1.578, 20.218], [7.117, 3.41, 18.193], [4.87, 8.606, 22.328], [0.77, 1.631, 18.484], [5.977, 10.361, 22.044], [4.585, 3.105, 18.306], [2.202, 3.358, 23.43], [5.984, 6.857, 22.03], [1.618, 8.777, 16.539], [9.054, 0.359, 16.328], [2.055, 5.112, 19.878], [9.897, 6.677, 18.238], [4.603, 1.587, 20.214], [6.879, 2.392, 14.663], [3.984, 10.47, 15.258], [5.45, 10.217, 11.36], [3.863, 3.312, 16.408], [0.19, 4.728, 16.221], [6.077, 1.622, 18.37], [4.943, 8.927, 14.748], [4.603, 5.168, 20.061], [1.171, 3.657, 14.966], [8.052, 8.218, 15.208], [9.252, 8.731, 16.725], [8.444, 10.04, 14.612], [2.051, 3.362, 17.959], [8.044, 6.465, 14.408], [9.878, 5.064, 20.156], [1.335, 3.439, 13.018], [3.357, 6.47, 16.383], [9.944, 3.218, 18.326], [6.393, 8.937, 13.42], [5.534, 2.192, 16.116]]}, "structure_after_r2SCAN": {"cell_angstrom": [10.5, 10.5, 29.0], "elements": "Si Si Si O Si O Si O O O O Si Si Si Si O O Si O Si Si O O Si O Si O O Si O O Si O Si O Si Si O Si Si Si O O O O O O O O Si O O O O Si O O O O O O O O O O O O O O O O O O Hf Hf O O O O O O O O O Hf O O O O O O O O Hf O O O Hf O Hf O O Hf O Hf Hf Hf O O O Hf O O Hf Hf O O Hf O O Hf Hf O O O Hf Hf O O Hf Hf O Hf O O O O Hf Hf O O Hf O O Sn O O O Sn O O Sn O Sn Sn O Sn Sn O O O O O O Sn O O O", "tags": "101111000111011101011101101001101000010001110000010101001001000001010111211112112111222122212111221211221122222222112222112121111211212112121221111111111111111111111111", "positions_angstrom": [[2.792, 6.899, 11.319], [4.583, 10.281, 6.056], [5.533, 6.08, 11.025], [3.096, 1.89, 15.073], [9.613, 10.073, 10.67], [8.256, 3.889, 10.028], [7.96, 3.932, 8.442], [3.571, 0.845, 5.298], [2.392, 4.998, 7.56], [4.651, 2.083, 11.451], [5.942, 6.82, 9.643], [7.609, 5.237, 13.215], [2.43, 1.911, 5.815], [4.127, 0.562, 11.205], [4.341, 3.213, 10.322], [3.234, 0.606, 9.832], [4.439, 0.126, 7.659], [1.644, 4.099, 11.602], [9.932, 1.533, 7.315], [9.301, 4.795, 10.874], [6.808, 10.056, 12.102], [4.356, 6.921, 11.768], [4.771, 2.489, 8.837], [1.64, 9.732, 12.381], [5.157, 4.554, 10.613], [3.667, 1.329, 8.461], [3.006, 6.619, 9.72], [2.744, 3.464, 5.387], [8.448, 7.494, 6.613], [0.884, 1.19, 15.977], [6.604, 8.29, 15.929], [3.612, 7.319, 6.343], [2.041, 5.635, 11.998], [7.721, 10.218, 5.875], [0.664, 5.128, 5.694], [2.115, 6.365, 8.392], [6.062, 6.389, 8.082], [6.836, 1.006, 12.794], [2.249, 4.91, 5.936], [8.604, 1.15, 8.168], [9.87, 1.815, 5.711], [2.751, 3.54, 10.525], [10.17, 8.697, 10.05], [9.063, 6.318, 10.316], [9.361, 3.34, 5.373], [0.924, 1.578, 5.246], [7.606, 2.42, 7.983], [9.434, 7.773, 7.891], [8.337, 8.736, 5.573], [9.907, 7.296, 9.335], [4.711, 6.505, 7.222], [3.04, 0.071, 12.273], [7.852, 10.403, 7.487], [8.2, 9.72, 11.376], [9.651, 4.77, 6.117], [9.295, 4.494, 7.69], [0.658, 6.366, 9.009], [6.132, 10.405, 5.53], [3.072, 6.178, 5.287], [8.948, 4.741, 12.449], [4.128, 8.732, 5.757], [7.008, 7.414, 7.307], [8.808, 6.131, 5.783], [6.715, 4.896, 8.071], [2.352, 7.602, 7.353], [0.374, -0.039, 11.624], [8.712, 0.802, 5.131], [2.004, 8.252, 11.74], [2.51, 1.845, 7.442], [9.194, 0.75, 9.625], [6.701, 6.005, 12.126], [0.272, 4.172, 10.737], [9.19, 1.337, 23.409], [3.522, 6.612, 19.373], [9.088, 10.122, 19.33], [5.028, 8.292, 19.776], [3.171, 4.411, 15.12], [9.16, 3.088, 21.455], [9.19, 1.997, 14.997], [5.416, 4.839, 16.254], [1.506, 8.323, 23.483], [5.441, 10.107, 17.912], [4.814, 6.807, 17.739], [2.506, 8.367, 19.152], [5.314, 4.825, 21.939], [9.194, 8.329, 23.419], [9.157, 10.076, 21.463], [1.335, 9.747, 13.953], [6.434, 3.078, 21.643], [3.944, 1.33, 23.421], [9.163, 6.587, 21.453], [4.14, 7.006, 14.43], [1.19, 6.581, 21.654], [3.619, 3.079, 19.387], [8.144, 0.161, 17.354], [7.793, 4.844, 19.661], [3.946, 8.32, 23.409], [7.904, 6.578, 23.035], [2.527, 1.35, 19.755], [10.57, 4.833, 21.94], [2.355, 6.214, 17.503], [7.784, 1.26, 19.59], [7.899, 3.083, 23.035], [3.911, 6.559, 21.461], [8.945, 6.586, 19.344], [3.8, 10.176, 19.28], [10.57, 8.328, 21.952], [3.905, 10.082, 21.464], [3.906, 3.069, 21.455], [3.944, 4.816, 23.415], [10.571, 1.331, 21.947], [1.503, 1.331, 23.477], [1.501, 4.831, 23.473], [7.902, 10.08, 23.043], [6.283, 8.249, 18.062], [10.278, 8.301, 19.752], [1.182, 3.081, 21.657], [2.655, 10.076, 23.052], [6.755, 8.326, 23.467], [1.184, 10.078, 21.669], [6.383, 4.835, 18.139], [0.933, 4.673, 17.992], [6.749, 4.829, 23.464], [10.65, 10.116, 17.916], [9.191, 4.837, 23.406], [8.871, 3.075, 19.406], [2.538, -0.194, 15.513], [7.461, 6.513, 17.837], [6.849, 3.925, 13.797], [2.654, 6.572, 23.046], [0.957, 8.138, 17.715], [2.82, 0.204, 17.565], [5.314, 1.33, 21.945], [7.799, 8.506, 19.319], [6.752, 1.336, 23.468], [10.33, 1.283, 19.853], [7.462, 3.152, 17.834], [5.322, 8.324, 21.942], [1.192, 1.409, 18.227], [6.429, 10.08, 21.658], [4.908, 2.787, 17.783], [2.654, 3.077, 23.044], [6.436, 6.575, 21.644], [2.219, 8.477, 16.243], [9.59, 0.201, 15.901], [2.478, 4.846, 19.585], [10.317, 6.457, 17.862], [5.068, 1.344, 19.788], [7.438, 2.104, 14.249], [4.372, 10.16, 14.837], [5.452, 10.11, 11.167], [4.55, 3.049, 15.798], [0.57, 4.466, 15.968], [6.485, 1.351, 17.985], [5.266, 8.55, 14.445], [5.037, 4.834, 19.67], [1.484, 3.15, 14.913], [8.393, 8.053, 14.98], [9.825, 8.538, 16.245], [8.627, 9.885, 14.343], [2.329, 3.087, 17.748], [8.05, 6.247, 14.405], [10.272, 4.814, 19.785], [1.43, 3.211, 12.937], [3.74, 6.088, 16.072], [10.269, 2.933, 17.993], [6.609, 8.742, 13.074], [6.128, 1.798, 15.715]]}, "run_times": ["melt and quench of 2 cells with the learned potential PET-MAD, 64 runs (168 atoms): 2,210 to 6,397 s each on 4 vCPUs (AMD EPYC, Intel Xeon).", "r²SCAN relaxation, 126 runs (168 atoms): 108 to 1,826 s each on 16 vCPUs (AMD EPYC, Intel Xeon).", "HSE06 single point, 4 runs (168 atoms): 455 to 894 s each on 16 vCPUs (AMD EPYC, Intel Xeon)."]}